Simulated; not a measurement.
{"material": "amorphous SiO₂/largely crystalline HfO₂ with an oxide layer of 75% Dy and 25% La", "family": "dipole layers between amorphous silica and largely crystalline hafnia", "design": {"dopant": "La", "codopant": "Dy", "share": 75}, "added_cations_1e14_per_cm2": {"Dy": 5.44, "La": 1.81}, "method": "Learned potentials made this structure. NEP89 quenched the two films, and PET-MAD relaxed them, and then, with every mass set to 25 u, melted the middle of the stack at 5000 K, held it at 3200 K for 4.5 ps, cooled it to 1400 K in 9 ps and then to 100 K, and relaxed it. r²SCAN in our DFT code at 500 eV (PAW, Γ point, dipole correction) then relaxed it for up to 12 steps, towards 0.12 eV/Å. Atoms tagged 0 stayed where the potentials put them, and those tagged 2 moved as one body. The undoped stacks' and crystalline oxides' values were calculated beforehand in our DFT code, with the same PAW files. A threshold shift is the vacuum step of a blank, which is the same stack with a layer of HfO₂, less this stack's. The learned potential is poor for open 4f shells, so it melted Y in place of Dy, and only the DFT relaxation tells the two apart. There Dy is trivalent, with its 4f electrons held in the core, so their levels are left out of the gap.", "check_against_measurements": "This method missed its check: for six elements, differences between mean shifts were 0.32 V off, where 0.25 was allowed and predicting no change gives 0.44. That supports a large change's direction, and not its size. The other quantities are unchecked. Measured with Dy alone, in other stacks: about −0.25 V from a 1 nm cap, of which an unknown share reached the interface (Van Elshocht et al., Journal of Vacuum Science and Technology B 27, 209, 2009).", "limits": "There is no silicon channel, gate metal or fixed charge, and the layer was put at the interface by hand. The potentials have no explicit long-range electrostatics. PET-MAD's energies favour large dipoles more than r²SCAN's do, so it probably exaggerates differences between layers. The slab's free faces can set its gap. The melt's height is fixed by an assumed volume for each oxide, which the added thickness mostly repeats.", "note": "This is one small glass. Its step scatters from glass to glass by 0.6 to 1.2 V, depending on the layer, so only the mean of many is a prediction. A state's shares are as our DFT code divides it among the atoms, and another division would give other shares.", "caution": "Some of these results are doubtful; see the notes after them.", "zero_of_the_shifts": "The blank only adds HfO₂ to HfO₂, which should shift nothing, yet its vacuum step lies 0.26 ± 0.05 V from that of the stack with no layer, for an unknown cause. So the zero of these shifts is unsure by about that much, and those from the blank were mostly more negative than the measured ones.", "threshold_shift_of_all_cells_V": {"mean": -0.403, "standard_error": 0.076, "cells": 128, "mean_from_the_stack_with_no_layer": -0.138}, "r2SCAN": {"vacuum_step_hafnia_less_silica_eV": -1.151, "slab_gap_eV": 4.229, "highest_filled_state_shares": {"Si": 0.01, "O": 0.94, "Hf": 0.02, "Dy": 0.02, "La": 0.01}, "lowest_empty_state_shares": {"Si": 0.01, "O": 0.5, "Hf": 0.39, "Dy": 0.05, "La": 0.04}, "threshold_shift_V": -0.45, "largest_force_left_eV_per_angstrom": 0.13, "dopants": {"Dy": {"effective_coordination_number": 5.06, "oxygen_bond_angstrom": 2.266, "share_of_its_oxygens_on_Si": 0.43, "share_of_its_oxygens_on_Hf": 0.61}, "La": {"effective_coordination_number": 5.81, "oxygen_bond_angstrom": 2.438, "share_of_its_oxygens_on_Si": 0.29, "share_of_its_oxygens_on_Hf": 0.71}}, "Si_O_Si_bridges": 43, "oxygens_on_one_Si": 10, "O_O_bonds": 0}, "structure_from_the_learned_potentials": {"cell_angstrom": [10.5, 10.5, 29.0], "elements": "Si Si Si Si O Si O O O O O O O O Si O Si O O O O Si Si O Si O Si Si O Si O Si O O Si O O Si Si O Si O O O Si O Si O O O O O O O O Si O O O Si O O O O O O Si O O O Si O O O O Hf Hf Hf O O Hf O Hf O Hf O O Hf O O Hf Hf O O Hf Hf O O Hf Hf O O O O Hf O O Hf O Hf O O Hf O O O O O O O Hf O O O O Hf Hf O O O O O Hf Hf O O O O O O O O Hf Hf Dy Dy O O La Dy Dy O O O O O Dy O O O O La Dy O", "tags": "10110101010010101001100110010000001010010001110011011111001011010101111012222222211112211112212111111122111221212121221211121121221112221212222211111111111111111111", "positions_angstrom": [[5.776, 1.211, 10.881], [0.029, 0.477, 6.172], [3.078, 1.315, 12.532], [1.375, 0.985, 9.819], [0.359, 4.674, 5.533], [9.909, 3.284, 10.535], [9.82, 3.483, 7.555], [7.248, 0.925, 11.511], [0.684, 6.24, 7.742], [7.615, 9.005, 12.232], [0.181, 1.954, 5.52], [3.672, 9.9, 7.824], [0.144, 6.873, 10.359], [10.15, 7.222, 5.544], [4.722, 3.825, 9.484], [7.643, 7.976, 5.622], [10.404, 5.838, 9.117], [6.54, 6.491, 7.42], [8.519, 3.264, 5.252], [5.399, 0.072, 9.781], [3.512, 6.6, 10.888], [5.299, 6.483, 8.432], [2.772, 0.63, 7.223], [2.154, 2.948, 18.997], [8.424, 10.21, 11.515], [7.267, 3.893, 7.474], [9.726, 9.904, 8.693], [3.245, 5.2, 11.676], [4.418, 3.445, 7.923], [9.18, 8.419, 6.048], [9.658, 9.838, 5.373], [4.358, 3.107, 6.353], [4.987, 6.878, 5.341], [2.139, 1.494, 8.451], [9.054, 3.636, 13.539], [1.559, 10.446, 6.38], [2.67, 0.044, 13.466], [0.732, 6.16, 6.112], [6.57, 6.749, 5.832], [5.249, 8.013, 9.008], [3.713, 6.039, 6.004], [9.44, 8.628, 7.667], [3.912, 6.239, 7.608], [5.61, 2.655, 10.176], [4.441, 9.405, 9.176], [4.076, 4.964, 13.03], [8.556, 4.02, 8.429], [9.779, 0.637, 7.617], [4.73, 1.136, 12.199], [10.116, 7.186, 13.024], [2.232, 6.563, 5.611], [0.148, 1.894, 10.333], [5.509, 5.261, 9.478], [9.787, 10.304, 12.389], [8.475, 3.158, 9.76], [0.706, 6.794, 11.886], [7.074, 5.351, 5.181], [8.817, 5.601, 8.752], [9.47, 3.747, 11.986], [9.993, 3.36, 5.944], [0.346, 4.422, 9.823], [2.4, 1.14, 11.071], [3.708, 4.437, 5.656], [0.705, 10.033, 9.44], [3.584, 1.677, 6.264], [3.589, 6.061, 15.469], [7.146, 3.866, 5.85], [3.445, 4.058, 10.512], [3.302, 9.133, 10.292], [8.657, 9.959, 9.895], [3.283, 8.08, 11.503], [5.812, 2.971, 5.619], [8.504, 6.887, 15.651], [0.736, 6.514, 23.766], [7.739, 6.513, 23.759], [4.239, 10.394, 22.288], [5.988, 2.559, 23.389], [7.738, 10.396, 22.29], [5.988, 4.03, 21.996], [9.491, 6.558, 21.803], [9.488, 2.559, 23.395], [8.332, 3.435, 16.65], [6.06, 0.627, 19.347], [9.756, 3.152, 19.276], [7.385, 8.5, 16.942], [5.99, 6.557, 21.803], [9.489, 4.03, 22.005], [3.953, 3.825, 18.151], [4.292, 7.505, 18.838], [2.566, 5.406, 18.171], [9.373, 1.196, 19.644], [7.739, 5.144, 22.286], [7.734, 3.707, 23.816], [1.543, 8.57, 15.826], [0.739, 5.146, 22.291], [8.298, 7.814, 13.801], [5.891, 4.745, 18.176], [6.597, 10.232, 17.653], [0.732, 4.352, 18.494], [0.653, 9.532, 17.336], [0.741, 4.524, 16.515], [7.405, 2.157, 19.173], [2.485, 1.31, 21.806], [2.487, 9.282, 22.005], [9.317, 5.038, 15.892], [1.365, 8.095, 18.764], [0.738, 0.316, 20.124], [0.736, 10.397, 22.292], [5.99, 1.307, 21.806], [5.846, 6.32, 19.59], [2.485, 6.561, 21.808], [0.483, 0.411, 15.486], [4.238, 5.145, 22.287], [5.798, 7.607, 16.074], [4.24, 6.511, 23.762], [9.809, 0.682, 17.801], [9.487, 9.281, 22.0], [4.239, 3.704, 23.814], [4.568, 2.047, 18.859], [5.989, 9.279, 21.999], [7.897, 3.976, 18.578], [7.841, 10.389, 20.188], [7.647, 5.314, 20.147], [0.738, 1.264, 23.766], [7.938, 4.692, 14.143], [2.647, 1.051, 19.568], [2.488, 2.558, 23.392], [2.308, 0.238, 17.77], [7.737, 8.955, 23.816], [0.735, 8.956, 23.817], [0.787, 5.607, 20.102], [4.25, 10.41, 20.158], [2.582, 6.742, 19.66], [2.487, 7.809, 23.393], [4.239, 8.954, 23.816], [0.738, 3.707, 23.819], [9.365, 5.44, 18.016], [7.738, 1.264, 23.765], [4.162, 5.242, 20.187], [4.238, 1.262, 23.761], [2.488, 4.031, 22.003], [9.488, 1.31, 21.809], [5.989, 7.807, 23.389], [9.487, 7.808, 23.389], [3.657, 7.944, 16.59], [0.811, 9.496, 13.754], [10.391, 4.255, 14.297], [4.242, 8.363, 12.711], [5.563, 9.64, 13.84], [2.775, 1.03, 15.67], [8.901, 1.12, 15.811], [6.527, 7.196, 13.523], [9.373, 8.605, 17.589], [8.721, 2.147, 14.005], [3.454, 3.17, 16.333], [1.726, 8.082, 12.08], [2.26, 4.452, 14.736], [1.644, 5.455, 12.217], [7.978, 9.476, 15.053], [7.167, 7.563, 18.739], [2.752, 2.508, 13.58], [9.43, 7.305, 19.53], [5.583, 5.738, 14.613], [4.236, 9.97, 15.652]]}, "structure_after_r2SCAN": {"cell_angstrom": [10.5, 10.5, 29.0], "elements": "Si Si Si Si O Si O O O O O O O O Si O Si O O O O Si Si O Si O Si Si O Si O Si O O Si O O Si Si O Si O O O Si O Si O O O O O O O O Si O O O Si O O O O O O Si O O O Si O O O O Hf Hf Hf O O Hf O Hf O Hf O O Hf O O Hf Hf O O Hf Hf O O Hf Hf O O O O Hf O O Hf O Hf O O Hf O O O O O O O Hf O O O O Hf Hf O O O O O Hf Hf O O O O O O O O Hf Hf Dy Dy O O La Dy Dy O O O O O Dy O O O O La Dy O", "tags": "10110101010010101001100110010000001010010001110011011111001011010101111012222222211112211112212111111122111221212121221211121121221112221212222211111111111111111111", "positions_angstrom": [[5.835, 1.242, 10.793], [0.029, 0.477, 6.172], [3.148, 1.215, 12.421], [1.37, 0.982, 9.801], [0.359, 4.674, 5.533], [9.9, 3.266, 10.492], [9.82, 3.483, 7.555], [7.343, 1.055, 11.344], [0.684, 6.24, 7.742], [7.253, 9.14, 12.073], [0.181, 1.954, 5.52], [3.672, 9.9, 7.824], [0.146, 6.857, 10.31], [10.15, 7.222, 5.544], [4.73, 3.832, 9.452], [7.643, 7.976, 5.622], [10.406, 5.809, 9.094], [6.54, 6.491, 7.42], [8.519, 3.264, 5.252], [5.477, 0.142, 9.644], [3.505, 6.531, 10.754], [5.299, 6.483, 8.432], [2.772, 0.63, 7.223], [2.108, 2.791, 18.716], [8.291, 10.196, 11.447], [7.267, 3.893, 7.474], [9.726, 9.904, 8.693], [3.214, 5.122, 11.523], [4.418, 3.445, 7.923], [9.18, 8.419, 6.048], [9.658, 9.838, 5.373], [4.358, 3.107, 6.353], [4.987, 6.878, 5.341], [2.139, 1.494, 8.451], [8.932, 3.497, 13.372], [1.559, 10.446, 6.38], [2.776, -0.102, 13.308], [0.732, 6.16, 6.112], [6.57, 6.749, 5.832], [5.277, 8.028, 8.962], [3.713, 6.039, 6.004], [9.44, 8.628, 7.667], [3.912, 6.239, 7.608], [5.632, 2.709, 10.171], [4.504, 9.429, 9.171], [4.081, 4.814, 12.822], [8.556, 4.02, 8.429], [9.779, 0.637, 7.617], [4.797, 1.076, 12.1], [10.199, 7.123, 12.968], [2.232, 6.563, 5.611], [0.167, 1.87, 10.42], [5.517, 5.264, 9.474], [9.582, 9.889, 12.424], [8.494, 3.072, 9.689], [0.748, 6.742, 11.806], [7.074, 5.351, 5.181], [8.817, 5.601, 8.752], [9.361, 3.852, 11.858], [9.993, 3.36, 5.944], [0.353, 4.383, 9.769], [2.463, 1.072, 10.974], [3.708, 4.437, 5.656], [0.702, 10.026, 9.442], [3.584, 1.677, 6.264], [3.636, 5.926, 15.261], [7.146, 3.866, 5.85], [3.37, 4.001, 10.354], [3.565, 9.144, 10.469], [8.643, 9.931, 9.864], [3.388, 7.948, 11.53], [5.812, 2.971, 5.619], [8.5, 6.879, 15.307], [0.708, 6.277, 23.448], [7.712, 6.276, 23.441], [4.211, 10.158, 21.97], [5.961, 2.322, 23.071], [7.711, 10.159, 21.972], [5.961, 3.793, 21.678], [9.463, 6.321, 21.485], [9.46, 2.322, 23.078], [8.39, 3.232, 16.386], [6.019, 0.444, 19.075], [9.731, 2.969, 18.969], [7.385, 8.363, 16.628], [5.962, 6.32, 21.485], [9.462, 3.793, 21.687], [3.929, 3.671, 17.922], [4.265, 7.291, 18.53], [2.536, 5.242, 17.886], [9.331, 1.018, 19.347], [7.712, 4.907, 21.968], [7.707, 3.47, 23.498], [1.528, 8.425, 15.608], [0.711, 4.909, 21.974], [8.357, 7.934, 13.477], [5.878, 4.547, 17.881], [6.54, 10.044, 17.404], [0.696, 4.197, 18.187], [0.623, 9.377, 17.136], [0.721, 4.571, 16.239], [7.372, 1.966, 18.902], [2.458, 1.073, 21.488], [2.46, 9.046, 21.687], [9.26, 4.98, 15.628], [1.313, 7.923, 18.521], [0.699, 0.106, 19.815], [0.709, 10.16, 21.974], [5.963, 1.07, 21.488], [5.832, 6.102, 19.279], [2.457, 6.324, 21.49], [0.488, 0.306, 15.236], [4.211, 4.908, 21.969], [5.775, 7.634, 15.569], [4.213, 6.274, 23.444], [9.772, 0.502, 17.518], [9.46, 9.044, 21.682], [4.212, 3.467, 23.496], [4.521, 1.874, 18.599], [5.962, 9.042, 21.681], [7.877, 3.764, 18.269], [7.814, 10.172, 19.881], [7.621, 5.113, 19.846], [0.71, 1.027, 23.449], [7.815, 4.492, 14.054], [2.622, 0.902, 19.298], [2.461, 2.321, 23.074], [2.244, 0.099, 17.526], [7.709, 8.718, 23.498], [0.708, 8.719, 23.499], [0.752, 5.417, 19.797], [4.208, 10.207, 19.854], [2.546, 6.561, 19.362], [2.46, 7.572, 23.075], [4.212, 8.716, 23.498], [0.711, 3.47, 23.501], [9.294, 5.285, 17.726], [7.711, 1.027, 23.448], [4.14, 5.018, 19.867], [4.21, 1.025, 23.443], [2.461, 3.794, 21.685], [9.46, 1.073, 21.491], [5.961, 7.57, 23.071], [9.46, 7.571, 23.071], [3.658, 7.803, 16.331], [0.895, 9.325, 13.647], [10.292, 4.008, 14.146], [4.233, 7.916, 12.868], [5.478, 9.558, 13.782], [2.718, 0.954, 15.499], [8.893, 1.014, 15.518], [6.854, 6.935, 13.017], [9.334, 8.46, 17.332], [8.627, 1.963, 13.654], [3.378, 3.045, 16.114], [1.787, 8.015, 11.96], [2.3, 4.358, 14.582], [1.647, 5.384, 12.111], [7.886, 9.497, 14.859], [7.105, 7.329, 18.36], [2.75, 2.39, 13.442], [9.364, 7.115, 19.244], [5.615, 5.751, 14.167], [4.16, 9.903, 15.559]]}, "notes_on_the_results": {"known_limit": "Where our DFT code holds a lanthanide's 4f shell in the core, it uses pslibrary's PAW files with an added f projector. That projector was set by agreement with VASP, so a repeat in VASP isn't wholly independent. "}, "run_times": ["melt and quench of 2 cells with the learned potential PET-MAD, 64 runs (164 atoms): 2,496 to 7,906 s each on 4 vCPUs (AMD EPYC, Intel Xeon).", "r²SCAN relaxation in our DFT code, 128 runs (164 atoms): 144 to 1,318 s each on 16 vCPUs (AMD EPYC, Intel Xeon).", "HSE06 single point in our DFT code, 4 runs (164 atoms): 440 to 667 s each on 16 vCPUs (AMD EPYC)."]}